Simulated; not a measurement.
{"series": "Knocking W, kicked with any ligands of its own, off bare W(110), along the normal, after a modification (added Cl)", "what_changes": "the coverage, and with it the site", "about": "These values are gathered from the members' own records, and the series may have further members that aren't given here. A pair of members is compared in the methods that have both. The methods disagree on it if two put it in opposite orders, each by more than any stated margin, and it's otherwise too close to tell if one is within that margin. Signs are counted likewise. A percentage is null where the mean size is within the margin. Agreement between methods doesn't show that they're right.", "quantities": [{"quantity": "the least kick that takes it off, in eV", "methods_and_checks": ["Molecular dynamics in r²SCAN in VASP, on few k-points, with each threshold found to within 3%. Where surfaces are compared, each has one site, chosen for its few bonds to the host, and beside a foreign atom if any is. It needn't be the easiest site. A group's atoms all get the same velocity, and the threshold for a recoil of just one of them could be quite different. A sample was searched again in other functionals. Three thresholds in r²SCAN were checked against electron-beam damage. A threshold's largest part is the energy to free an atom, which was checked by 24 elements' cohesive energies, without zero-point or spin–orbit terms. In r²SCAN those are a mean of 0.36 eV (6%) off, and the differences between elements 0.51 eV (25%), of which 94% have the right sign. The three thresholds meet the marks that were set beforehand, but those differences miss theirs, of 20%, so a comparison between elemental solids is rough."], "members": [{"member": "none: W from atom 48, with 10 bonds to W", "r²SCAN": 10.7}, {"member": "4 in the cell, or 4.7 per nm²: W from atom 50, with 12 bonds to Cl and W", "note": "It probably has to squeeze past another atom.", "r²SCAN": 13.0}, {"member": "6 in the cell, or 7.1 per nm²: W from atom 54, with 12 bonds to Cl and W", "note": "WCl leaves. It probably has to squeeze past another atom.", "r²SCAN": 12.8}, {"member": "9 in the cell, or 10.6 per nm²: WCl from atom 50, with 10 bonds to W", "r²SCAN": 10.6}, {"member": "12 in the cell, or 14.2 per nm²: WCl₄ from atom 50, with 2 bonds to Cl", "note": "Its own record lists doubts.", "r²SCAN": 0.757}]}, {"quantity": "the frozen removal energy, in eV", "methods_and_checks": ["In VASP, on few k-points. The energy to take the kicked atoms far away with every atom frozen, theirs and the slab's, as single points on the r²SCAN structure. The slab and the free atoms are each neutral, and each the lowest that a few starting spins led to. The other methods start from r²SCAN's electronic states, and only rVV10 has long-range dispersion. Nothing relaxes, so it's more than a desorption energy. It can't be measured."], "members": [{"member": "none: W from atom 48, with 10 bonds to W", "r²SCAN": 10.13, "r²SCAN+rVV10": 10.52, "PBEsol": 11.37, "RPBE": 9.48}, {"member": "4 in the cell, or 4.7 per nm²: W from atom 50, with 12 bonds to Cl and W", "r²SCAN": 9.29, "r²SCAN+rVV10": 9.73, "PBEsol": 10.76, "RPBE": 8.63}, {"member": "6 in the cell, or 7.1 per nm²: W from atom 54, with 12 bonds to Cl and W", "r²SCAN": 9.2, "r²SCAN+rVV10": 9.64, "PBEsol": 10.69, "RPBE": 8.55}, {"member": "9 in the cell, or 10.6 per nm²: WCl from atom 50, with 10 bonds to W", "r²SCAN": 8.42, "r²SCAN+rVV10": 9.06, "PBEsol": 9.76, "RPBE": 7.37}, {"member": "12 in the cell, or 14.2 per nm²: WCl₄ from atom 50, with 2 bonds to Cl", "note": "Its own record lists doubts.", "r²SCAN": 1.96, "r²SCAN+rVV10": 2.49, "PBEsol": 2.32, "RPBE": 1.12}], "agreement": {"margin": 0.1, "all methods": {"on_each_member's_sign": {"agree": 5, "disagree": 0}, "on_each_pair's_order": {"agree": 9, "disagree": 0, "too_close_to_tell": 1}}, "r²SCAN+rVV10 against r²SCAN": {"on_each_member's_sign": {"agree": 5, "disagree": 0}, "on_each_pair's_order": {"agree": 9, "disagree": 0, "too_close_to_tell": 1}, "mean_difference": 0.488, "mean_absolute_difference_as_percent_of_the_mean_size": 6.3, "mean_absolute_difference_in_changes_between_members_as_percent_of_their_mean_size": 3.4}, "PBEsol against r²SCAN": {"on_each_member's_sign": {"agree": 5, "disagree": 0}, "on_each_pair's_order": {"agree": 9, "disagree": 0, "too_close_to_tell": 1}, "mean_difference": 1.18, "mean_absolute_difference_as_percent_of_the_mean_size": 15.1, "mean_absolute_difference_in_changes_between_members_as_percent_of_their_mean_size": 14.5}, "RPBE against r²SCAN": {"on_each_member's_sign": {"agree": 5, "disagree": 0}, "on_each_pair's_order": {"agree": 9, "disagree": 0, "too_close_to_tell": 1}, "mean_difference": -0.77, "mean_absolute_difference_as_percent_of_the_mean_size": 9.9, "mean_absolute_difference_in_changes_between_members_as_percent_of_their_mean_size": 5.8}}}]}